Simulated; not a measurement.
{"formula": "Rb3SbS3", "space_group": "P2_13", "property": "band gap under pressure", "method": {"name": "r²SCAN+rVV10, from cells of slightly less and more volume with the shape and atoms relaxed, at 0 K", "program": "dft", "known_error": "In our tests of r²SCAN on nine mostly stiff crystals without moments, the gap's dE/d ln V was on average 1.0 eV from the measured one and its dE/dP 7 meV per GPa, though a soft crystal's error per GPa can be many times that."}, "notes": ["The slopes leave out spin–orbit coupling, which can change them.", "The remaining notes are on the crystal's structure and ground state.", "The gap in r²SCAN+rVV10 is typically 20 to 30% too narrow, by our tests."], "caution": "Some of these results are doubtful; see the notes after them.", "values": {"gap_slope_with_pressure_meV_per_GPa": 14.2, "gap_slope_with_log_volume_eV": -0.24, "least_direct_gap_slope_with_log_volume_eV": -0.33, "hydrostatic_bulk_modulus_GPa": 17.2}, "structure": {"cell": {"a": 9.769}, "sites": [["Rb", "4a", 0.0601, 0.0601, 0.0601], ["Rb", "4a", 0.5656, 0.5656, 0.5656], ["Rb", "4a", 0.8216, 0.8216, 0.8216], ["Sb", "4a", 0.2789, 0.2789, 0.2789], ["S", "12b", 0.0406, 0.2553, 0.3483]], "relaxed_in": "r²SCAN+rVV10", "starting_structure": "a calculated one from the Materials Project"}, "ground_state": {"method": "r²SCAN+rVV10", "program": "dft", "energy_above_hull_meV_per_atom": 0, "band_gap_eV": 3.01, "band_gap_with_spin_orbit_eV": 2.98, "magnetic_order": "none"}, "notes_on_the_results": {"notes": ["With 2% less and more volume (steps of 0.02 in ln V), and the shape and atoms relaxed, the pressure changes by +0.36 and −0.33 GPa, which is a bulk modulus of 17.2 GPa.", "The r²SCAN+rVV10 gap changes by +4 meV when squeezed and by −5 meV when stretched, so dE/d ln V is −0.24 eV and dE/dP is 14.2 meV per GPa.", "The least direct gap changes by +6 meV when squeezed and by −7 meV when stretched, so its dE/d ln V is −0.33 eV and its dE/dP is 19.4 meV per GPa.", "A slope of under 1 eV in the volume is within the method's error, so even its sign is unsure."]}, "run_times": {"this_property": ["r²SCAN+rVV10 relaxation in a fixed cell, 3 runs (28 atoms, 54 k-points): from 14 s (1 step) to 48 s (6 steps) on 16 vCPUs (AMD EPYC), summing to 1.7 min.", "r²SCAN+rVV10 single point with band energies, 3 runs (28 atoms, 3×3×3 k-mesh, bands at 27 k-points): 28 to 59 s each on 16 vCPUs, summing to 1.9 min.", "Together these used 58 vCPU-minutes."]}}